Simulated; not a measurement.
{"formula": "GaV4Te4Se4", "space_group": "F-43m", "property": "Bader charges", "method": {"name": "r²SCAN, with Bader's analysis of the density", "program": "our DFT code", "known_error": "In our tests on over 100 crystals, our DFT code's and VASP's mean charges of an element differed by 0.01 e in the median, and by about 0.3 e at most, in perchlorates, where our DFT code's match a calculation with all the electrons."}, "notes": ["A Bader charge is not an oxidation state: in a salt it's usually smaller, and in an alloy it also counts how the atoms share the space.", "Our own script averages the atoms' charges, and gives any maximum of the density on a bond between two like atoms of a non-metal or metalloid to those atoms.", "The values leave out spin–orbit coupling.", "The remaining notes are on the crystal's structure and ground state.", "r²SCAN can choose the wrong magnetic order, or give one to a crystal that really has none."], "caution": "The crystal's structure or ground state is in some doubt; see the notes after the results.", "structure": {"cell": {"a": 10.748}, "sites": [["Ga", "4a", 0, 0, 0], ["V", "16e", 0.4014, 0.4014, 0.4014], ["Te", "16e", 0.1373, 0.1373, 0.1373], ["Se", "16e", 0.6257, 0.6257, 0.6257]], "relaxed_in": "r²SCAN", "starting_structure": "a calculated one, made by putting other elements into a structure from the Materials Project or the Crystallography Open Database and relaxing it with the learned potential PET-OMat"}, "values": {"mean_charges_e": {"Ga": 0.63, "V": 1.26, "Te": -0.59, "Se": -0.83}, "mean_basin_volumes_Å3": {"Ga": 17.3, "V": 10.9, "Te": 32.7, "Se": 29.7}}, "ground_state": {"method": "r²SCAN", "program": "our DFT code", "energy_above_hull_meV_per_atom": 36, "magnetic_order": "ferromagnetic"}, "notes_on_the_results": {"notes": ["The remaining notes are on the crystal's structure and ground state.", "Without a U, the gap in r²SCAN of a compound with moments on an open d shell can be several times too narrow."]}, "run_times": {"this_property": ["Our DFT code, r²SCAN single point with Bader charges (13 atoms, 128 k-points, spin-polarised): 62 s on 4 vCPUs (AMD EPYC)."]}}